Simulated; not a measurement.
{"formula": "CsNa2Sb", "space_group": "Pmmn", "property": "band gap", "method": {"name": "HSE06, without phonons or spin–orbit coupling, but for the values that name the coupling", "program": "our DFT code", "known_error": "In our tests on 150 semiconductors to which it gave 1 to 4 eV, HSE06 missed the measured gap by 0.3 eV on average, and was up to about 1 eV too narrow in ionic ones."}, "notes": ["The change that spin–orbit coupling makes to the gap is from HSE06 made self-consistent with it.", "In our tests on 16 gaps under 4 eV, HSE06 with the coupling was 0.2 eV narrower than measured on average, and it can be 1 eV narrower in an ionic crystal.", "Coordinates of k are in the reciprocal axes of the conventional cell."], "structure": {"origin_choice": 2, "cell": {"a": 5.37, "b": 7.629, "c": 7.425}, "sites": [["Cs", "2a", 0.25, 0.25, 0.0953], ["Na", "4e", 0.25, 0.0395, 0.6104], ["Sb", "2b", 0.25, 0.75, 0.3079]], "relaxed_in": "r²SCAN+rVV10", "starting_structure": "a calculated one, made by putting other elements into a structure from the Materials Project or the Crystallography Open Database and relaxing it with the learned potential PET-OMat"}, "values": {"band_gap_eV": 1.01, "gap_type": "indirect, but nearly direct", "valence_top_at": "zone-boundary point k = (0, 0, 0.5)", "conduction_bottom_at": "Γ", "least_direct_gap_eV": 1.02, "least_direct_gap_at": "Γ", "band_gap_with_spin_orbit_eV": 0.92, "gap_type_with_spin_orbit": "direct, or nearly so", "least_direct_gap_with_spin_orbit_eV": 0.92}, "ground_state": {"method": "r²SCAN+rVV10", "program": "our DFT code", "energy_above_hull_meV_per_atom": 5, "band_gap_eV": 0.87, "band_gap_with_spin_orbit_eV": 0.79, "magnetic_order": "none"}, "notes_on_the_results": {"notes": ["The remaining notes are on the crystal's structure and ground state.", "An estimate puts this formula's other structure higher. It rests on a stored DFT result in VASP's r²SCAN+rVV10, shifted by a fit to the scale of our DFT code's r²SCAN+rVV10. Only the shift depends on a structure that a learned potential relaxed."]}, "run_times": {"this_property": ["Our DFT code, HSE06 single point with band energies, 2 runs (8 atoms): 8 s (3×3×3 k-mesh, bands at 1 k-point) and 12 s (54 k-points, bands at 6 k-points) on 16 vCPUs (AMD EPYC).", "Our DFT code, HSE06+SOC single point with band energies (8 atoms, 3×3×3 k-mesh, bands at 1 k-point): 39 s on 16 vCPUs (AMD EPYC).", "Together these used 16 vCPU-minutes."]}}